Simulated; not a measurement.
{"formula": "Sc6GeS5", "space_group": "C2/m", "property": "optical response and colour of a metal", "method": {"name": "r²SCAN", "program": "dft", "known_error": "In our tests on 21 metals, its reflectance near 633 nm missed the measured one by 4 percentage points in the median, but by 19 to 28 in copper, TiN and AuAl₂, and in an earlier test by 38 in VN."}, "notes": ["The spectrum is that of independent particles, without local fields or spin–orbit coupling. The free electrons' damping isn't calculated, but taken as 0.1 eV. The transitions between bands are smeared by 0.1 eV, and their lifetimes, which would smooth peaks and dips, are left out.", "A reflectance is a flat surface's at normal incidence, and the colour is that of its mirror reflection in daylight. They and ε are means over polarisations. The film is free-standing and has that mean ε, and the sunlight is AM1.5G. The sphere is far smaller than the wavelength, and a value for a range is a mean over photon energy. The dip is the lowest clear local minimum from 390 to 750 nm, and its place is only rough.", "The lowest plasmon is taken as the first energy at which ε₁ rises through zero with an ε₂ under 2, or under 5 if that zero is sharp. The strongest peak of energy loss can lie far higher."], "values": {"unscreened_plasma_energy_of_free_electrons_eV": 4.98, "least_unscreened_plasma_energy_over_polarisations_eV": 4.89, "polarisation_of_plasmon_and_onset": "none, as they are those of the mean ε", "lowest_plasmon_eV": 1.75, "interband_onset_eV": null, "width_of_clear_window_above_plasmon_eV": 0.0, "reflectance_percent": {"450 nm": 33, "550 nm": 29, "633 nm": 20, "650 nm": 18}, "permittivity_at_633_nm": {"ε1": 2.9, "ε2": 3.9}, "dip_in_reflectance": {"wavelength_nm": 670, "reflectance_percent": 17}, "interband_ε2": {"0.5 eV": 15, "0.75 eV": 4.7, "1 eV": 2.4, "1.25 eV": 1.7, "1.5 eV": 1.6, "2 eV": 3.9, "3 eV": 6.6, "5 eV": 5.4}, "colour_CIELAB": {"L*": 60, "a*": -9, "b*": -7, "C*": 11}, "sunlight_absorbed_by_an_opaque_piece_percent": 46, "daylight_through_a_10_nm_film_percent": 54, "width_of_hyperbolic_range_eV": 0.0, "absorption_of_a_small_sphere_in_water_um2_per_um3": {"400 to 700 nm": 21, "700 to 1350 nm": 22}, "mean_interband_ε2_from_800_to_2500_nm": 3.8}, "structure": {"cell": {"a": 6.452, "b": 11.171, "c": 6.451, "beta": 109.49}, "sites": [["Sc", "4i", 0.25, 0, 0.7514], ["Sc", "8j", 0.2507, 0.3341, 0.7507], ["Ge", "2a", 0, 0, 0], ["S", "2d", 0, 0.5, 0.5], ["S", "4g", 0, 0.3332, 0], ["S", "4h", 0, 0.1674, 0.5]], "relaxed_in": "r²SCAN", "starting_structure": "a calculated one from the Alexandria database"}, "ground_state": {"method": "r²SCAN", "program": "dft", "energy_above_hull_meV_per_atom": 7, "magnetic_order": "none"}, "notes_on_the_results": {"notes": ["The free electrons' plasma energy is 4.98 eV (5.1 at 35° from c, 4.9 along b and 4.9 at 15° from a). With the transitions between bands, the lowest plasmon lies at 1.75 eV, where the mean ε₁ rises through zero and ε₂, with the free electrons' part, is 2.7. With such a loss a zero counts only if its width is under a fifth of its energy, and this one's width is 0.32 eV.", "Up to 8 eV, the mean ε₂ of the transitions between bands has local peaks of 7.7 at 2.5 eV and 7.0 at 5.7 eV. It is already over 1 at 0.3 eV, the lowest energy that is looked at, so no onset is given. It is over 1 at the plasmon, so no clear window, in which it would stay under 1, opens there.", "Between 0.5 and 5 eV, a small sphere of it in water absorbs with its most prominent peak at 1.56 eV, where its cross-section for each volume is 72 μm² per μm³ and ε is −3.7 + 2.3i for the polarisation that absorbs most. The sphere's plasmon needs ε₁ near −3.5 and a small ε₂."]}, "run_times": {"this_property": ["r²SCAN single point with independent-particle optics (12 atoms, 256 k-points, 95 empty bands): 40 min on 16 vCPUs (AMD EPYC)."]}}